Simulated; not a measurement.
{"material": "ScAs on GaN(10-10)", "family": "contacts to nitride semiconductors", "design": {"semiconductor": "GaN", "face": "(10-10)", "contact": "ScAs"}, "name": "ScAs on GaN(10-10)", "semiconductor": "GaN", "semiconductor_face": "(10-10)", "contact": "ScAs", "contact_structure": "rock salt", "contact_space_group": "Fm-3m", "spin": "none, so any magnetic order is left out", "terminating_element": null, "segregated_element": null, "method": "Periodic cells of alternating semiconductor and contact, each with two interfaces and its own orientation of the contact, which takes the strain. The learned potential PET-MAD chose each cell's endings and arrangement. Our DFT code then relaxed all but the semiconductor's middle in r²SCAN (PAW, 480 eV). A barrier joins r²SCAN's Fermi level to the bulk's HSE06 band edges through the electrostatic potential in that middle, with spin–orbit coupling in the valence edge. It and the interface energy are means of the cell's two interfaces. The interface energy is against the bulk semiconductor and the strained contact, whose strain energy is the learned potential's, at the chemical potentials given, which are in the middle of any range that is left free, and against the pure element for any added atoms. That with no reservoir has each cell at the potentials that favour it least, of those that the two crystals allow. A relaxation has settled once its forces are under 0.12 eV/Å and the next step promises under 0.03 eV, or once they are under 0.35 eV/Å and two steps have gained under 0.03 eV.", "check_against_measurements": {"summary": "This method failed its comparison with measurements on such contacts. Against published electron barriers of 13 contacts on GaN and AlN, it was 1.16 eV off (root mean square), though studies of n-type and p-type layers differ by more than that among themselves. Within one study, the difference between two contacts was 1.00 eV off, which is worse than the 0.42 eV of predicting none. AlGaN₂, BN, most compounds and interface energies are unchecked. That comparison came before the search was made to favour stoichiometric faces, and a rerun of most of its cases was still worse than predicting none. The calculated gaps of GaN and AlN are 3.15 and 5.61 eV, against a measured 3.43 (Liu et al., MRS Proceedings) and 6.02 (Physical Review B 82, 075208, 2010). So these values are this method's, and aren't known to be a real contact's.", "properties": {}}, "notes": ["with one cell, the barrier is that of the arrangement found, and another search could give a different one", "arsenic's chemical potential is against its layers as r²SCAN relaxed them, which lie much further apart than in grey arsenic", "every interface is clean and at 0 K; the search lets the outer 3 to 4 Å of each crystal mix, which for a reactive metal can take up most or all of the contact, as that may be only 11 Å thick", "the search is short and can miss the lowest arrangement, and the barriers have no image lowering or band bending", "the k-mesh is shifted to leave out the zone's centre, so states at a band's very edge aren't sampled; a negative barrier means that the Fermi level lies in the band, and its size is rough", "VASP supplied the band edges' small steps from the k-mesh to the true extrema, and the spin–orbit shift", "in choosing the cells, any more or less N than a stoichiometric face has was priced at whichever end of the semiconductor's range of chemical potentials favours it least"], "electron_barrier_eV": 0.65, "hole_barrier_eV": 2.5, "hse06_band_gap_eV": 3.15, "interface_energy_J_per_m2": 1.3, "interface_energy_with_no_reservoir_J_per_m2": 1.97, "values_are": "means over the cells", "cells_without_a_result": 0, "barrier_standard_error_eV": 0.27, "barrier_standard_error_is": "from the 0.27 eV by which such a contact's cells usually scatter", "chemical_potentials_against_the_elements_eV": {"Ga": -0.65, "N": -0.65, "Sc": -1.61, "As": -1.61}, "cells": [{"contact_face": "(311)", "contact_strains_percent": [-4.9, -6.6], "area_angstrom2": 66.2, "formula": "As21Ga60N61Sc24", "electron_barrier_eV": 0.65, "hole_barrier_eV": 2.5, "interface_energy_J_per_m2": 1.3, "rough_electron_barriers_at_the_semiconductors_upper_and_lower_faces_from_the_field_in_its_middle_eV": [0.77, 0.53], "k_mesh": [4, 4, 1], "largest_force_eV_per_angstrom": 0.069, "relaxation_settled": true, "thickest_mixed_layer_angstrom": 0.0, "contact_atoms": 45, "contact_atoms_over_3.6_angstrom_from_the_semiconductors": 28, "structure_from_the_learned_potential": {"lattice_angstrom": [[-6.377, 0.0, 0.0], [-3.188, -10.388, 0.0], [0.808, 1.278, 34.734]], "species": ["As", "As", "Sc", "Sc", "As", "Sc", "As", "As", "Sc", "As", "N", "Sc", "Ga", "Sc", "N", "Ga", "Ga", "N", "N", "Ga", "Ga", "N", "Ga", "N", "N", "Ga", "Ga", "N", "N", "Ga", "N", "Ga", "N", "N", "N", "N", "Ga", "Ga", "Ga", "Ga", "Ga", "N", "Ga", "N", "Ga", "N", "Ga", "N", "Ga", "N", "Ga", "N", "Ga", "N", "Ga", "N", "Ga", "N", "Ga", "N", "Ga", "N", "Ga", "N", "Ga", "N", "Ga", "N", "Ga", "N", "Ga", "N", "Ga", "N", "Ga", "N", "Ga", "N", "Ga", "N", "Ga", "N", "Ga", "N", "Ga", "N", "Ga", "N", "Ga", "N", "Ga", "N", "Ga", "N", "Ga", "N", "Ga", "N", "Ga", "N", "Ga", "N", "Ga", "N", "Ga", "Ga", "N", "Ga", "Ga", "N", "N", "N", "N", "N", "Ga", "Ga", "Ga", "Ga", "N", "N", "Ga", "N", "Ga", "N", "N", "Ga", "N", "Ga", "N", "Ga", "N", "Ga", "Sc", "N", "Sc", "As", "Sc", "Sc", "As", "As", "Sc", "Sc", "As", "As", "As", "Sc", "Sc", "Sc", "As", "As", "As", "Sc", "Sc", "Sc", "As", "As", "As", "Sc", "Sc", "Sc", "As", "As", "As", "Sc", "Sc", "Sc"], "cartesian_positions_angstrom": [[-6.957, -2.746, -14.1], [-5.962, -6.221, -13.784], [-4.806, -3.968, -13.364], [-5.701, -0.575, -13.205], [-5.091, -10.085, -13.186], [-4.095, -7.522, -12.468], [-8.134, -8.69, -12.165], [-2.683, -5.127, -12.222], [-2.198, -2.432, -11.995], [-4.803, -2.17, -11.008], [-4.72, -7.358, -10.342], [-4.736, -10.067, -10.328], [-7.952, -10.123, -10.232], [-4.732, -5.2, -10.252], [-1.609, -1.875, -10.143], [-8.04, -5.554, -9.948], [-6.414, -7.708, -9.256], [-6.405, -9.674, -9.206], [-6.476, -4.626, -9.223], [-6.512, -2.69, -9.231], [-3.057, -7.702, -9.21], [-3.1, -9.671, -9.163], [-3.096, -2.647, -9.158], [-3.172, -4.579, -9.076], [-6.368, -1.975, -7.435], [-3.195, 0.023, -7.372], [-6.356, 0.001, -7.365], [-3.207, -1.943, -7.392], [-6.36, -7.153, -7.38], [-6.392, -5.203, -7.332], [-3.191, -7.148, -7.338], [-3.199, -5.204, -7.256], [-4.777, -9.766, -6.459], [-7.964, -9.759, -6.433], [-4.81, -4.547, -6.42], [-1.591, -4.546, -6.408], [-4.795, -2.599, -6.446], [-4.779, -7.807, -6.439], [-7.962, -7.8, -6.436], [-1.592, -2.592, -6.437], [-1.59, -5.196, -4.573], [-7.968, -7.151, -4.608], [-4.789, -5.197, -4.578], [-4.784, -7.154, -4.609], [-7.969, -10.387, -4.588], [-4.785, -1.956, -4.618], [-4.782, -10.381, -4.596], [-1.594, -1.951, -4.618], [-3.188, -7.789, -3.682], [-3.188, -9.746, -3.682], [-6.377, -7.789, -3.682], [-6.377, -9.746, -3.682], [-6.377, -2.595, -3.682], [-6.377, -4.552, -3.682], [-3.188, -2.595, -3.682], [-3.188, -4.552, -3.682], [-6.377, -5.192, -1.841], [-6.377, -7.148, -1.841], [-3.188, -5.192, -1.841], [-3.188, -7.148, -1.841], [-6.377, -10.386, -1.841], [-3.188, -1.955, -1.841], [-3.188, -10.386, -1.841], [-6.377, -1.955, -1.841], [-7.971, -7.789, -0.92], [-7.971, -9.746, -0.92], [-4.783, -7.789, -0.92], [-4.783, -9.746, -0.92], [-4.783, -2.595, -0.92], [-4.783, -4.552, -0.92], [-1.594, -2.595, -0.92], [-1.594, -4.552, -0.92], [-4.783, -5.192, 0.92], [-4.783, -7.148, 0.92], [-1.594, -5.192, 0.92], [-7.971, -7.148, 0.92], [-4.783, -10.386, 0.92], [-1.594, -1.955, 0.92], [-7.971, -10.386, 0.92], [-4.783, -1.955, 0.92], [-6.377, -7.789, 1.841], [-6.377, -9.746, 1.841], [-3.188, -7.789, 1.841], [-3.188, -9.746, 1.841], [-3.188, -2.595, 1.841], [-3.188, -4.552, 1.841], [-6.377, -2.595, 1.841], [-6.377, -4.552, 1.841], [-3.188, -5.192, 3.682], [-3.188, -7.148, 3.682], [-6.377, -5.192, 3.682], [-6.377, -7.148, 3.682], [-3.188, -10.386, 3.682], [-6.377, -1.955, 3.682], [-6.377, -10.386, 3.682], [-3.188, -1.955, 3.682], [-4.784, -7.787, 4.596], [-4.783, -9.745, 4.635], [-7.968, -7.796, 4.59], [-7.975, -9.75, 4.633], [-1.591, -2.588, 4.581], [-1.596, -4.544, 4.576], [-4.784, -2.595, 4.581], [-4.78, -4.552, 4.592], [-7.975, -5.199, 6.385], [-4.769, -5.196, 6.417], [-4.785, -1.948, 6.419], [-1.596, 0.013, 6.471], [-4.797, -0.0, 6.472], [-1.587, -1.933, 6.424], [-7.964, -7.16, 6.439], [-4.784, -7.16, 6.453], [-6.388, -4.541, 7.273], [-3.166, -4.554, 7.318], [-3.18, -2.604, 7.289], [-6.376, -2.587, 7.322], [-3.178, -7.785, 7.353], [-6.379, -7.772, 7.378], [-6.399, -9.728, 7.433], [-3.191, -9.748, 7.477], [-6.422, -5.159, 9.077], [-3.197, -1.938, 9.108], [-3.124, -5.153, 9.172], [-3.182, -7.123, 9.166], [-6.343, -1.943, 9.192], [-3.186, -0.017, 9.232], [-6.356, -7.107, 9.246], [-0.089, -0.037, 9.311], [-4.803, -4.557, 9.88], [-4.747, -2.618, 9.962], [-1.53, -4.536, 10.119], [-7.989, -7.478, 10.183], [-1.613, -2.564, 10.317], [-4.857, -9.964, 10.354], [-4.718, -7.822, 10.369], [-8.041, -9.704, 11.148], [-5.131, -4.717, 11.837], [-2.515, -0.219, 12.25], [-3.211, -6.426, 12.296], [-3.984, -2.466, 12.303], [-2.097, -4.173, 13.196], [-7.489, -7.663, 13.249], [-0.816, -1.887, 13.499], [-5.217, -8.768, 13.887], [-6.368, -5.428, 14.056], [-4.188, -6.628, 14.925], [-5.228, -3.098, 14.825], [-3.141, -10.155, 14.785], [-4.113, -0.909, 15.569], [-8.419, -7.912, 15.682], [-3.095, -4.399, 15.685], [-6.251, -9.131, 16.474], [-7.341, -5.67, 16.619], [-2.01, -2.185, 16.416], [-6.24, -3.449, 17.353], [-0.881, 0.034, 17.241], [-5.198, -6.938, 17.491], [-5.116, -1.22, 18.119], [-2.99, -8.129, 18.17], [-4.092, -4.723, 18.301], [-2.002, -6.012, 19.248], [-2.962, -2.456, 18.978], [-7.246, -9.37, 19.043], [-7.246, -3.76, 19.917], [-1.846, -0.202, 19.64], [-6.181, -7.198, 20.128]]}, "structure_relaxed_in_r2scan": {"lattice_angstrom": [[-6.377, 0.0, 0.0], [-3.188, -10.388, 0.0], [0.749, 1.258, 34.79]], "species": ["As", "As", "Sc", "Sc", "As", "Sc", "As", "As", "Sc", "As", "N", "Sc", "Ga", "Sc", "N", "Ga", "Ga", "N", "N", "Ga", "Ga", "N", "Ga", "N", "N", "Ga", "Ga", "N", "N", "Ga", "N", "Ga", "N", "N", "N", "N", "Ga", "Ga", "Ga", "Ga", "Ga", "N", "Ga", "N", "Ga", "N", "Ga", "N", "Ga", "N", "Ga", "N", "Ga", "N", "Ga", "N", "Ga", "N", "Ga", "N", "Ga", "N", "Ga", "N", "Ga", "N", "Ga", "N", "Ga", "N", "Ga", "N", "Ga", "N", "Ga", "N", "Ga", "N", "Ga", "N", "Ga", "N", "Ga", "N", "Ga", "N", "Ga", "N", "Ga", "N", "Ga", "N", "Ga", "N", "Ga", "N", "Ga", "N", "Ga", "N", "Ga", "N", "Ga", "N", "Ga", "Ga", "N", "Ga", "Ga", "N", "N", "N", "N", "N", "Ga", "Ga", "Ga", "Ga", "N", "N", "Ga", "N", "Ga", "N", "N", "Ga", "N", "Ga", "N", "Ga", "N", "Ga", "Sc", "N", "Sc", "As", "Sc", "Sc", "As", "As", "Sc", "Sc", "As", "As", "As", "Sc", "Sc", "Sc", "As", "As", "As", "Sc", "Sc", "Sc", "As", "As", "As", "Sc", "Sc", "Sc", "As", "As", "As", "Sc", "Sc", "Sc"], "cartesian_positions_angstrom": [[-6.896, -2.724, -14.101], [-5.89, -6.188, -13.791], [-4.714, -3.924, -13.425], [-5.641, -0.572, -13.249], [-5.07, -10.079, -13.102], [-4.085, -7.525, -12.465], [-8.094, -8.632, -12.146], [-2.626, -5.126, -12.217], [-2.183, -2.411, -12.032], [-4.805, -2.172, -10.987], [-4.717, -7.29, -10.307], [-4.736, -10.118, -10.327], [-7.952, -10.109, -10.27], [-4.729, -5.146, -10.3], [-1.615, -1.857, -10.113], [-8.049, -5.497, -9.964], [-6.388, -7.701, -9.266], [-6.405, -9.66, -9.195], [-6.471, -4.614, -9.206], [-6.494, -2.662, -9.248], [-3.106, -7.707, -9.203], [-3.094, -9.659, -9.152], [-3.108, -2.636, -9.182], [-3.191, -4.577, -9.062], [-6.376, -1.966, -7.409], [-3.197, 0.023, -7.388], [-6.356, 0.002, -7.376], [-3.209, -1.941, -7.381], [-6.36, -7.145, -7.369], [-6.392, -5.194, -7.345], [-3.191, -7.141, -7.325], [-3.206, -5.196, -7.264], [-4.778, -9.76, -6.454], [-7.964, -9.752, -6.427], [-4.813, -4.542, -6.411], [-1.593, -4.539, -6.404], [-4.797, -2.593, -6.452], [-4.782, -7.806, -6.441], [-7.96, -7.798, -6.446], [-1.596, -2.586, -6.449], [-1.59, -5.195, -4.584], [-7.968, -7.15, -4.603], [-4.79, -5.196, -4.586], [-4.784, -7.153, -4.599], [-7.969, -10.388, -4.596], [-4.785, -1.955, -4.607], [-4.783, -10.383, -4.606], [-1.594, -1.951, -4.609], [-3.188, -7.789, -3.682], [-3.188, -9.746, -3.682], [-6.377, -7.789, -3.682], [-6.377, -9.746, -3.682], [-6.377, -2.595, -3.682], [-6.377, -4.552, -3.682], [-3.188, -2.595, -3.682], [-3.188, -4.552, -3.682], [-6.377, -5.192, -1.841], [-6.377, -7.148, -1.841], [-3.188, -5.192, -1.841], [-3.188, -7.148, -1.841], [-6.377, -10.386, -1.841], [-3.188, -1.955, -1.841], [-3.188, -10.386, -1.841], [-6.377, -1.955, -1.841], [-7.971, -7.789, -0.92], [-7.971, -9.746, -0.92], [-4.783, -7.789, -0.92], [-4.783, -9.746, -0.92], [-4.783, -2.595, -0.92], [-4.783, -4.552, -0.92], [-1.594, -2.595, -0.92], [-1.594, -4.552, -0.92], [-4.783, -5.192, 0.92], [-4.783, -7.148, 0.92], [-1.594, -5.192, 0.92], [-7.971, -7.148, 0.92], [-4.783, -10.386, 0.92], [-1.594, -1.955, 0.92], [-7.971, -10.386, 0.92], [-4.783, -1.955, 0.92], [-6.377, -7.789, 1.841], [-6.377, -9.746, 1.841], [-3.188, -7.789, 1.841], [-3.188, -9.746, 1.841], [-3.188, -2.595, 1.841], [-3.188, -4.552, 1.841], [-6.377, -2.595, 1.841], [-6.377, -4.552, 1.841], [-3.188, -5.192, 3.682], [-3.188, -7.148, 3.682], [-6.377, -5.192, 3.682], [-6.377, -7.148, 3.682], [-3.188, -10.386, 3.682], [-6.377, -1.955, 3.682], [-6.377, -10.386, 3.682], [-3.188, -1.955, 3.682], [-4.786, -7.791, 4.607], [-4.782, -9.746, 4.622], [-7.968, -7.796, 4.603], [-7.974, -9.75, 4.62], [-1.591, -2.591, 4.591], [-1.596, -4.546, 4.567], [-4.785, -2.596, 4.59], [-4.781, -4.551, 4.575], [-7.977, -5.198, 6.394], [-4.777, -5.198, 6.411], [-4.787, -1.947, 6.41], [-1.597, 0.009, 6.478], [-4.793, -0.001, 6.478], [-1.583, -1.937, 6.416], [-7.966, -7.158, 6.438], [-4.791, -7.159, 6.447], [-6.383, -4.54, 7.256], [-3.181, -4.552, 7.286], [-3.181, -2.605, 7.294], [-6.376, -2.59, 7.34], [-3.186, -7.792, 7.361], [-6.384, -7.776, 7.402], [-6.392, -9.731, 7.416], [-3.19, -9.751, 7.449], [-6.42, -5.169, 9.082], [-3.191, -1.941, 9.084], [-3.157, -5.16, 9.152], [-3.201, -7.124, 9.152], [-6.336, -1.942, 9.181], [-3.194, -0.011, 9.248], [-6.359, -7.113, 9.25], [-0.07, -0.031, 9.315], [-4.816, -4.557, 9.894], [-4.737, -2.616, 9.976], [-1.562, -4.52, 10.015], [-8.009, -7.454, 10.205], [-1.625, -2.58, 10.315], [-4.838, -9.942, 10.314], [-4.716, -7.828, 10.403], [-8.008, -9.711, 11.086], [-5.043, -4.693, 11.891], [-2.441, -0.216, 12.236], [-3.143, -6.42, 12.302], [-3.93, -2.437, 12.304], [-2.071, -4.141, 13.313], [-7.436, -7.644, 13.277], [-0.764, -1.859, 13.482], [-5.189, -8.78, 13.885], [-6.336, -5.419, 14.078], [-4.18, -6.639, 14.972], [-5.231, -3.102, 14.891], [-3.138, -10.147, 14.883], [-4.113, -0.91, 15.605], [-8.398, -7.898, 15.681], [-3.094, -4.395, 15.726], [-6.243, -9.127, 16.509], [-7.344, -5.666, 16.659], [-2.006, -2.184, 16.503], [-6.235, -3.448, 17.397], [-0.896, 0.032, 17.321], [-5.193, -6.93, 17.512], [-5.116, -1.21, 18.156], [-2.987, -8.124, 18.15], [-4.093, -4.726, 18.331], [-2.006, -6.018, 19.301], [-2.962, -2.476, 18.988], [-7.247, -9.352, 19.072], [-7.232, -3.74, 19.929], [-1.888, -0.22, 19.728], [-6.191, -7.192, 20.158]]}}], "notes_on_the_results": {"notes": ["the search could add or remove atoms at the chemical potentials given, as if from a reservoir, and the interface energy includes what that gained; had the two crystals been their only source, with pure elements left over, the same cells would give 1.97 J/m², or less if those elements reacted in turn"]}, "run_times": ["structure search with the learned potential PET-MAD (166 atoms): 747 s on 16 vCPUs (AMD EPYC).", "r²SCAN relaxation in our DFT code (166 atoms): 385 s on 16 vCPUs (AMD EPYC).", "r²SCAN single point in our DFT code (166 atoms): 1,156 s on 16 vCPUs (AMD EPYC)."]}